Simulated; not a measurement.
{"formula": "HfZr2Sb3", "space_group": "Cmcm", "property": "magnetic moments under pressure", "method": {"name": "r²SCAN, from cells of slightly less and more volume with the shape and atoms relaxed, at 0 K", "program": "dft", "known_error": "In our tests of r²SCAN on three strongly magnetic metals, the net moment's fall with pressure was within 12% of the measured one in two of them, but three times too small in YFe₂, and in 29 crystals whose d ln m/d ln V was 1 or more, another meta-GGA found no magnetic order in half, and typically differed by a factor of two in the rest."}, "notes": ["The values leave out spin–orbit coupling."], "caution": "The crystal's structure or ground state is in some doubt; see the notes after the results.", "values": {"log_moment_slope_with_log_volume": null, "hydrostatic_bulk_modulus_GPa": 95.3}, "structure": {"cell": {"a": 3.832, "b": 10.459, "c": 14.059}, "sites": [["Hf", "4c", 0, 0.1197, 0.25], ["Zr", "8f", 0, 0.4282, 0.1079], ["Sb", "4c", 0, 0.83, 0.25], ["Sb", "8f", 0, 0.1415, 0.0497]], "relaxed_in": "r²SCAN", "starting_structure": "a calculated one, made by putting other elements into a structure from the Materials Project or the Crystallography Open Database and relaxing it with the learned potential PET-OMat"}, "ground_state": {"method": "r²SCAN", "program": "dft", "energy_above_hull_meV_per_atom": 0, "magnetic_order": "ferromagnetic", "kind_of_order_is_decided_in_this_method": false}, "notes_on_the_results": {"notes": ["With 2% less and more volume (steps of 0.02 in ln V), and the shape and atoms relaxed, in the same magnetic order, the pressure changes by +2.03 and −1.78 GPa, which is a bulk modulus of 95.3 GPa. Each 1% of volume changes a by 0.53%, b by 0.28% and c by 0.20%.", "The moments are too weak for a slope, at 0.033 μB per atom. From the squeezed cell to the stretched one, the integral of the spin density's size is 0.000, 0.033 and 0.082 μB per atom.", "The remaining notes are on the crystal's structure and ground state.", "The magnetic order is undecided, since the lowest states are too close to rank with confidence. DFT often gives a metal weak moments that the real one lacks, so this one's may not be real."]}, "run_times": {"this_property": ["r²SCAN relaxation in a fixed cell, 11 runs (12 atoms, 450 k-points, spin-polarised): from 56 s to 12 min (both of those: 4 steps) on 16 vCPUs, summing to 31 min."]}}